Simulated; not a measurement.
{"formula": "Ba3Y2MoO9", "space_group": "Immm", "property": "band gap", "method": {"name": "HSE06, without phonons or spin–orbit coupling, but for the values that name the coupling", "program": "dft", "known_error": "In our tests on 25 oxides of early transition metals to which it gave 2 to 4 eV, HSE06 missed the measured gap, mostly an edge of absorption, by 0.4 eV on average, and was usually too wide."}, "notes": ["HSE06's band edges were sought on its k-mesh, at points where the ground state's bands lie at or near their edges, and where its own levels pointed to a narrower gap. So a place that symmetry doesn't fix is usually taken from those bands, and is only rough.", "Coordinates of k are in the reciprocal axes of the conventional cell."], "caution": "The crystal's structure or ground state is in some doubt; see the notes after the results.", "structure": {"cell": {"a": 6.029, "b": 8.54, "c": 18.07}, "sites": [["Ba", "4g", 0, 0.2381, 0], ["Ba", "8l", 0, 0.259, 0.3382], ["Y", "2b", 0, 0.5, 0.5], ["Y", "2c", 0.5, 0.5, 0], ["Y", "4i", 0, 0, 0.1719], ["Mo", "4j", 0.5, 0, 0.3348], ["O", "4h", 0, 0.2463, 0.5], ["O", "8l", 0, 0.2731, 0.1701], ["O", "8m", 0.2501, 0, 0.0899], ["O", "8m", 0.2698, 0, 0.2613], ["O", "8m", 0.2757, 0, 0.4108]], "relaxed_in": "r²SCAN", "starting_structure": "a calculated one from the Materials Project"}, "values": {"band_gap_eV": 2.76, "gap_type": "indirect, but nearly direct", "valence_top_at": "near k = (0.36, 0, 1)", "conduction_bottom_at": "zone-boundary point k = (0, 0, 1)", "least_direct_gap_eV": 2.78, "least_direct_gap_at": "zone-boundary point k = (0, 0, 1)", "band_gap_with_spin_orbit_eV": 2.76}, "ground_state": {"method": "r²SCAN", "program": "dft", "energy_above_hull_meV_per_atom": 22, "band_gap_eV": 1.71, "magnetic_order": "none"}, "notes_on_the_results": {"notes": ["Spin–orbit coupling doesn't change the gap in r²SCAN on this structure, and so is taken not to change HSE06's.", "The remaining notes are on the crystal's structure and ground state.", "The crystal lies 22 meV per atom above another structure of this formula, one built by analogy with a form of Ba₃Er₂MoO₉, in space group C2/c."]}, "run_times": {"this_property": ["HSE06 single point with band energies, 2 runs (30 atoms, 32 k-points): 35 s (bands at 1 k-point) and 58 s (bands at 6 k-points) on 16 vCPUs (AMD EPYC).", "r²SCAN+SOC single point with band energies (30 atoms, 24 k-points, with a search for the band edges over many further k-points): 40 s on 16 vCPUs (AMD EPYC).", "Together these used 35 vCPU-minutes.", "Of these, the runs added for a study of the band edges with spin–orbit coupling (methods run: r²SCAN+SOC) used 11 vCPU-minutes.", "A calculation may also rest on runs that weren't added for it."]}}